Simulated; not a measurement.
{"formula": "La4GeAsI2", "space_group": "P2/m", "property": "Bader charges", "method": {"name": "r²SCAN+rVV10, with Bader's analysis of the density", "program": "our DFT code", "known_error": "In our tests on over 100 crystals, our DFT code's and VASP's mean charges of an element differed by 0.01 e in the median, and by about 0.3 e at most, in perchlorates, where our DFT code's match a calculation with all the electrons."}, "notes": ["A Bader charge is not an oxidation state: in a salt it's usually smaller, and in an alloy it also counts how the atoms share the space.", "Our own script averages the atoms' charges, and gives any maximum of the density on a bond between two like atoms of a non-metal or metalloid to those atoms.", "Electrons between the atoms, as in an electride, count as an atom's unless the density has a maximum there.", "The values leave out spin–orbit coupling."], "structure": {"cell": {"a": 7.643, "b": 4.412, "c": 8.139, "beta": 108.23}, "sites": [["La", "2m", 0.2652, 0, 0.7982], ["La", "2n", 0.2335, 0.5, 0.2031], ["Ge", "1a", 0, 0, 0], ["As", "1e", 0.5, 0.5, 0], ["I", "1f", 0, 0.5, 0.5], ["I", "1g", 0.5, 0, 0.5]], "relaxed_in": "r²SCAN+rVV10", "starting_structure": "a calculated one from the Alexandria database"}, "values": {"mean_charges_e": {"La": 1.42, "Ge": -2.03, "As": -1.9, "I": -0.89}, "mean_basin_volumes_Å3": {"La": 25.5, "Ge": 36.4, "As": 35.2, "I": 43.5}}, "ground_state": {"method": "r²SCAN+rVV10", "program": "our DFT code", "energy_above_hull_meV_per_atom": 1, "magnetic_order": "none"}, "run_times": {"this_property": ["Our DFT code, r²SCAN+rVV10 single point with Bader charges (8 atoms, 336 k-points): 37 s on 16 vCPUs (Intel Xeon)."]}}